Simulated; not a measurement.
{"formula": "Na6GaAs3", "space_group": "P-1", "property": "band gap", "method": {"name": "HSE06, without phonons or spin–orbit coupling, but for the values that name the coupling", "program": "dft", "known_error": "In our tests on 150 semiconductors to which it gave 1 to 4 eV, HSE06 missed the measured gap by 0.3 eV on average, and was up to about 1 eV too narrow in ionic ones."}, "structure": {"cell": {"a": 8.112, "b": 8.173, "c": 17.173, "alpha": 94.27, "beta": 95.11, "gamma": 119.7}, "sites": [["Na", "2i", 0.0209, 0.3269, 0.0664], ["Na", "2i", 0.0465, 0.7286, 0.3028], ["Na", "2i", 0.0982, 0.0766, 0.1958], ["Na", "2i", 0.1648, 0.4745, 0.4329], ["Na", "2i", 0.2129, 0.9278, 0.6981], ["Na", "2i", 0.2257, 0.2272, 0.5587], ["Na", "2i", 0.2483, 0.8741, 0.5013], ["Na", "2i", 0.2876, 0.6558, 0.8021], ["Na", "2i", 0.3143, 0.0174, 0.0595], ["Na", "2i", 0.3643, 0.7423, 0.1953], ["Na", "2i", 0.3736, 0.6246, 0.999], ["Na", "2i", 0.4465, 0.4659, 0.3067], ["Ga", "2i", 0.2912, 0.2931, 0.8739], ["Ga", "2i", 0.4525, 0.122, 0.3744], ["As", "2i", 0.0092, 0.3197, 0.8816], ["As", "2i", 0.15, 0.1117, 0.3801], ["As", "2i", 0.2366, 0.5922, 0.618], ["As", "2i", 0.3052, 1.005, 0.8821], ["As", "2i", 0.4094, 0.4135, 0.1309], ["As", "2i", 0.4457, 0.8206, 0.3711]], "relaxed_in": "r²SCAN", "starting_structure": "a calculated one from the Open Quantum Materials Database"}, "values": {"band_gap_eV": 1.33, "gap_type": "direct", "valence_top_at": "Γ", "conduction_bottom_at": "Γ", "least_direct_gap_eV": 1.33, "band_gap_with_spin_orbit_eV": 1.29}, "ground_state": {"method": "r²SCAN", "program": "dft", "energy_above_hull_meV_per_atom": 0, "band_gap_eV": 1.15, "magnetic_order": "none"}, "notes_on_the_results": {"notes": ["The gap with spin–orbit coupling is HSE06's, less the 0.04 eV that the coupling takes from the gap in r²SCAN on this structure."]}, "run_times": {"this_property": ["HSE06 single point with band energies (40 atoms, 9 k-points, bands at 8 k-points): 40 s on 32 vCPUs (AMD EPYC).", "r²SCAN+SOC single point with band energies (40 atoms, 12 k-points, with a search for the band edges over many further k-points): 51 s on 16 vCPUs (Intel Xeon).", "Together these used 35 vCPU-minutes.", "Of these, the runs added for a study of the band edges with spin–orbit coupling (methods run: r²SCAN+SOC) used 14 vCPU-minutes.", "A calculation may also rest on runs that weren't added for it."]}}